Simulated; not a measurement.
{"property": "hyperfine couplings of a paramagnetic defect, as ESR and ENDOR would see them", "host": "anatase TiO₂", "formula": "TiO2", "defect": "Al on a site of Ti next to F on a site of O", "symbol": "Al_Ti–F_O", "charge": 1, "spin_S": "1/2", "method": "Every coupling is calculated by DFT, and not measured, in the plane-wave PAW program VASP 6.6.1 (a patched build), with the tensors as in Szász, Hornos, Marsman and Gali (Phys. Rev. B 88, 075202). Each is under its method's name: the screened hybrid HSE06; DD-PBE0, an unscreened hybrid with a share of 1/ε∞ = 0.166 of exact exchange (with ε∞ from r²SCAN in our DFT code); the meta-GGA r²SCAN; or the GGA PBEsol. With less exact exchange a trapped carrier tends to spread further. The cell has 162 sites, on r²SCAN's lattice from our DFT code, with the Γ point alone, a cutoff of 400 eV and the PAW files Al_GW, F, O and Ti_sv. The starting structure and the spin came from an earlier search over sites, shapes and spins, in r²SCAN and HSE06 in our DFT code. HSE06 relaxed it at that spin, aiming at forces under 0.05 eV/Å. Each method was then made self-consistent at that one structure and spin, from HSE06's orbitals. The contact term includes VASP's perturbative term for the core's polarisation at F, O and Ti, which VASP finds with a GGA's potential in every method. It leaves out the frozen core's polarisation at Al. The calculation is scalar-relativistic, with no spin–orbit coupling, and so has no g shift and no orbital term. It has no vibrations either. Nuclear spins, moments and abundances are from EasySpin's table, after Stone (IAEA INDC(NDS)-0658 and 0650).", "lab_check": "For nuclei other than transition-metal guests' own, the method passed its check against 73 measured couplings of 45 centres: HSE06's median error in a coupling's size was 7%, with 65 within 30%. DD-PBE0's was 7%, r²SCAN's 10% and PBEsol's 19%. HSE06's median error in 16 measured quadrupole couplings' sizes was 8%, and 58 of 71 centres had the point group of their source's model. Signs weren't checked, and many of the measured values were read from abstracts or from others' tables. Another 8 measured centres have no finished calculation.", "known_error": "In tests in HSE06 on a few centres, the largest coupling of the atom with the most spin changed by up to 7% in a cell twice as large (5 centres, in SiC, AlN, Si₃N₄ and HfO₂), by up to 3% with a higher cutoff and finer grids (9 centres), and by under 1% when relaxed further (10). In the first two of those tests, weaker couplings changed by up to 11% and 6%. All of those were at the Γ point. For five more centres in smaller cells of InGaZnO₄, In₂O₃ and ZnO, three of them at a mean-value point, the higher cutoff and finer grids changed none by over 4%. In narrower gaps the spin reaches further, and the errors are larger: for Se⁺ in Si, in PBEsol, 512 sites on a mesh changed the nearest Si's coupling by about 20%, and a weaker one by over a factor of two. Each PAW file was tested on a few small radicals or free ions, against all-electron X2C in PySCF in the same functional, with the coupling's operator by our own code. Each isotope below has VASP's error in a for the worst test with s-like spin, and for the worst with pure p or d spin, whose a comes from polarisation alone, where there was such a test. Those errors are percentages of the all-electron HSE06 value, and a positive one lies on the side away from zero. With p or d spin, much of r²SCAN's and PBEsol's difference from HSE06 in a is this error in the core's treatment, so b and the atoms' spins compare the functionals more fairly. The field gradients weren't tested in that way. Quadrupole couplings of B, Zn, Ga, Ge and In may be somewhat off. Searching 61 defects again, with three times the random moves, found a lower state at 7 of their 183 stable charges (4%).", "definitions": "Couplings are for H = S·A·I, with the state's whole spin S, and include the sign of the isotope's magnetic moment. The isotropic part a is the contact term. The axial part b is half of the dipolar principal value of largest size, so an axial tensor has a + 2b along its axis and a − b across it. At g = 2, 28.0 MHz splits a line by 1 mT. Vzz is the electric field gradient's principal value of largest size, and η is |Vxx − Vyy|/|Vzz|. In the methods other than HSE06, b and Vzz are from the principal values whose axes lie nearest to HSE06's. An atom's spin is the net spin, in electrons, of all the space that is nearer to it than to any other atom, so a vacancy's is shared among its neighbours. The parts by angular momentum are those within its PAW sphere, which misses much of a diffuse orbital and can take in some of a neighbour's. Places are in Å from the defect's middle. They and the axes are in the Cartesian frame of the primitive cell below. A small v is a vacancy.", "notes": ["The search met a lower state, at this charge or another, in which the host had rearranged further or another defect had formed. That state wasn't taken as a start.", "The quadrupole coupling of Al may be somewhat too small, through its PAW file."], "structure_in_HSE06": {"in_words": "One F lies on a 3-fold site of O, with 1 Al at 1.90 Å, 2 Ti at 2.12 to 2.29 Å and 4 O at 2.43 to 2.70 Å. One Al lies on a 6-fold site of Ti, with 5 O at 1.84 to 1.94 Å and 1 F at 1.90 Å. Those two atoms are 1.90 Å apart.", "atoms_as_element_x_y_z_spin": ["F 0.06 0.94 -0.11 0.01", "Al -0.06 -0.94 0.11 -0.01", "O -1.85 -0.87 0.51 0.00", "O 0.07 -2.74 -0.28 0.04", "O -0.04 -0.81 -1.78 0.00", "O 0.07 -0.89 2.00 0.01", "O 1.87 -0.89 0.31 0.89", "Ti 0.03 3.05 0.14 0.00", "Ti 0.02 0.97 -2.40 0.00", "O 0.03 2.83 -1.77 0.00"]}, "spin_on_all_atoms_by_element": {"HSE06": {"Al": -0.01, "F": 0.01, "O": 1.04, "Ti": -0.04}, "DD-PBE0": {"Al": -0.01, "F": 0.01, "O": 1.04, "Ti": -0.04}, "r²SCAN": {"Al": -0.01, "F": 0.01, "O": 1.04, "Ti": -0.05}, "PBEsol": {"Al": -0.01, "F": 0.01, "O": 1.04, "Ti": -0.05}}, "isotopes": {"¹⁹F": {"I": "1/2", "γ/2π_MHz/T": 40.078, "natural_abundance_percent": 100.0, "tests_on_radicals": {"with s-like spin": {"all_electron_a_in_HSE06_MHz": 999, "VASP's_error_percent": {"HSE06": -1, "r²SCAN": 7, "PBEsol": 0}}, "with pure p spin": {"all_electron_a_in_HSE06_MHz": 153, "VASP's_error_percent": {"HSE06": 32, "r²SCAN": 205, "PBEsol": 59}}, "VASP's_error_in_b_in_HSE06_percent": 1}}, "²⁷Al": {"I": "5/2", "γ/2π_MHz/T": 11.103, "Q_barn": 0.1466, "natural_abundance_percent": 100.0, "tests_on_radicals": {"with s-like spin": {"all_electron_a_in_HSE06_MHz": 640, "VASP's_error_percent": {"HSE06": -1, "r²SCAN": -5, "PBEsol": 0}}, "with pure p spin": {"all_electron_a_in_HSE06_MHz": -118, "VASP's_error_percent": {"HSE06": 4, "r²SCAN": 11, "PBEsol": -4}}, "VASP's_error_in_b_in_HSE06_percent": 0}}, "¹⁷O": {"I": "5/2", "γ/2π_MHz/T": -5.774, "Q_barn": -0.0256, "natural_abundance_percent": 0.038, "tests_on_radicals": {"with s-like spin": {"all_electron_a_in_HSE06_MHz": -275, "VASP's_error_percent": {"HSE06": 3, "r²SCAN": 15, "PBEsol": 6}}, "with pure p spin": {"all_electron_a_in_HSE06_MHz": -58.8, "VASP's_error_percent": {"HSE06": 5, "r²SCAN": 69, "PBEsol": 19}}, "VASP's_error_in_b_in_HSE06_percent": 2}}, "⁴⁷Ti": {"I": "5/2", "γ/2π_MHz/T": -2.404, "Q_barn": 0.302, "natural_abundance_percent": 7.44, "tests_on_radicals": {"with pure d spin": {"all_electron_a_in_HSE06_MHz": 54.8, "VASP's_error_percent": {"HSE06": 21, "r²SCAN": -7}}, "with s-like spin": {"all_electron_a_in_HSE06_MHz": -40.1, "VASP's_error_percent": {"HSE06": -18, "r²SCAN": 28, "PBEsol": -20}}, "VASP's_error_in_b_in_HSE06_percent": 6}}}, "about_the_shells": "No symmetry was imposed on the runs. The approximate point group has those of the crystal's operations that keep the nearby atoms within 0.07 Å (0.2 Å in a flexible network, if its bonds match), and the main spins and their couplings within 15%, in HSE06 or on a mesh if one was run. Spins and tensors are averaged over it, since the supercell and its k-point often have less symmetry than the defect. Where they split like nuclei by more than that, the group found is too low. A shell is the nuclei of one element that lie about as far from the defect's middle and whose principal values match within about 5% of the largest, by symmetry or by chance. Its values are their mean, and its place, neighbours and axis are those of one of them. Only the defect's own atoms, those with the most spin and the most strongly coupled are given, and none that lies nearly as close to the defect's image in the next cell. The values are for one frozen structure, whose spin can be gathered on fewer atoms than ESR finds. A real centre that hops or tunnels between like distortions shows their average, and one on another of the host's sites may differ.", "approximate_point_group": "C1", "shells": [{"nucleus": "¹⁹F", "count": 1, "role": "the defect's own", "place_Å": "0.06 0.94 -0.11", "from_the_nearest_atom_with_the_most_spin_Å": 2.6, "neighbours": "1 Al at 1.90 Å and 2 Ti at 2.12 to 2.29 Å", "spin_on_each_atom": {"HSE06": 0.011, "DD-PBE0": 0.012, "r²SCAN": 0.012, "PBEsol": 0.013}, "spin_in_its_sphere_in_HSE06": {"p": 0.009}, "isotropic_a_MHz": {"HSE06": 25.9, "DD-PBE0": 22.4, "r²SCAN": 26.9, "PBEsol": 11.8}, "core's_part_of_a_in_HSE06_MHz": -14.0, "axial_b_MHz": {"HSE06": 23.1, "DD-PBE0": 24.7, "r²SCAN": 26.5, "PBEsol": 26.0}, "principal_values_in_HSE06_MHz": [72.1, 2.91, 2.61], "axis_of_b_in_HSE06": "0.85 -0.51 0.16"}, {"nucleus": "²⁷Al", "count": 1, "role": "the defect's own", "place_Å": "-0.06 -0.94 0.11", "from_the_nearest_atom_with_the_most_spin_Å": 1.94, "neighbours": "5 O at 1.84 to 1.94 Å and 1 F at 1.90 Å", "spin_on_each_atom": {"HSE06": -0.005, "DD-PBE0": -0.005, "r²SCAN": -0.006, "PBEsol": -0.005}, "spin_in_its_sphere_in_HSE06": {"s": -0.002, "p": -0.004, "d": -0.001}, "isotropic_a_MHz": {"HSE06": -16.5, "DD-PBE0": -16.2, "r²SCAN": -16.9, "PBEsol": -16.1}, "axial_b_MHz": {"HSE06": 1.14, "DD-PBE0": 1.11, "r²SCAN": 0.96, "PBEsol": 0.83}, "principal_values_in_HSE06_MHz": [-17.7, -17.6, -14.2], "axis_of_b_in_HSE06": "0.98 0.03 0.18", "quadrupole_coupling_eQVzz/h_MHz": {"HSE06": -3.43, "DD-PBE0": -3.32, "r²SCAN": -3.12, "PBEsol": -3.0}, "η_in_HSE06": 0.95}, {"nucleus": "¹⁷O", "count": 1, "role": "the one with the most spin in HSE06", "place_Å": "1.87 -0.89 0.31", "neighbours": "1 Al at 1.94 Å and 2 Ti at 2.07 to 2.28 Å", "spin_on_each_atom": {"HSE06": 0.892, "DD-PBE0": 0.854, "r²SCAN": 0.829, "PBEsol": 0.686}, "spin_in_its_sphere_in_HSE06": {"s": 0.013, "p": 0.707}, "isotropic_a_MHz": {"HSE06": -50.8, "DD-PBE0": -43.3, "r²SCAN": -99.5, "PBEsol": -26.8}, "core's_part_of_a_in_HSE06_MHz": 112, "axial_b_MHz": {"HSE06": -131, "DD-PBE0": -126, "r²SCAN": -123, "PBEsol": -99.5}, "principal_values_in_HSE06_MHz": [-312, 80.4, 79.2], "axis_of_b_in_HSE06": "0.01 1.00 0.03", "quadrupole_coupling_eQVzz/h_MHz": {"HSE06": -14.6, "DD-PBE0": -14.0, "r²SCAN": -13.5, "PBEsol": -10.4}, "η_in_HSE06": 0.22}, {"nucleus": "¹⁷O", "count": 1, "place_Å": "3.75 -2.74 -0.30", "from_the_nearest_atom_with_the_most_spin_Å": 2.71, "neighbours": "3 Ti at 1.91 to 2.00 Å", "spin_on_each_atom": {"HSE06": 0.039, "DD-PBE0": 0.047, "r²SCAN": 0.052, "PBEsol": 0.07}, "spin_in_its_sphere_in_HSE06": {"s": 0.001, "p": 0.035}, "isotropic_a_MHz": {"HSE06": -9.02, "DD-PBE0": -8.48, "r²SCAN": -11.5, "PBEsol": -7.1}, "core's_part_of_a_in_HSE06_MHz": 5.74, "axial_b_MHz": {"HSE06": -6.89, "DD-PBE0": -8.03, "r²SCAN": -8.79, "PBEsol": -11.0}, "principal_values_in_HSE06_MHz": [-22.8, -2.21, -2.06], "axis_of_b_in_HSE06": "0.89 -0.39 -0.23", "quadrupole_coupling_eQVzz/h_MHz": {"HSE06": -1.18, "DD-PBE0": -1.12, "r²SCAN": -1.03, "PBEsol": -1.14}, "η_in_HSE06": 0.81}, {"nucleus": "¹⁷O", "count": 1, "place_Å": "0.07 -2.74 -0.28", "from_the_nearest_atom_with_the_most_spin_Å": 2.65, "neighbours": "1 Al at 1.84 Å and 2 Ti at 1.90 to 1.98 Å", "spin_on_each_atom": {"HSE06": 0.036, "DD-PBE0": 0.047, "r²SCAN": 0.054, "PBEsol": 0.08}, "spin_in_its_sphere_in_HSE06": {"s": 0.001, "p": 0.033}, "isotropic_a_MHz": {"HSE06": -9.08, "DD-PBE0": -8.69, "r²SCAN": -12.1, "PBEsol": -7.45}, "core's_part_of_a_in_HSE06_MHz": 5.34, "axial_b_MHz": {"HSE06": -6.56, "DD-PBE0": -8.07, "r²SCAN": -9.18, "PBEsol": -12.5}, "principal_values_in_HSE06_MHz": [-22.2, -2.6, -2.44], "axis_of_b_in_HSE06": "0.88 0.42 0.21", "quadrupole_coupling_eQVzz/h_MHz": {"HSE06": -1.18, "DD-PBE0": -1.11, "r²SCAN": -0.99, "PBEsol": -1.09}, "η_in_HSE06": 0.41}, {"nucleus": "¹⁷O", "count": 1, "place_Å": "3.74 1.00 -0.30", "from_the_nearest_atom_with_the_most_spin_Å": 2.73, "neighbours": "3 Ti at 1.92 to 1.99 Å", "spin_on_each_atom": {"HSE06": 0.034, "DD-PBE0": 0.041, "r²SCAN": 0.046, "PBEsol": 0.062}, "spin_in_its_sphere_in_HSE06": {"s": 0.001, "p": 0.031}, "isotropic_a_MHz": {"HSE06": -8.35, "DD-PBE0": -7.81, "r²SCAN": -10.6, "PBEsol": -6.34}, "core's_part_of_a_in_HSE06_MHz": 5.05, "axial_b_MHz": {"HSE06": -6.13, "DD-PBE0": -7.06, "r²SCAN": -7.8, "PBEsol": -9.67}, "principal_values_in_HSE06_MHz": [-20.6, -2.3, -2.15], "axis_of_b_in_HSE06": "0.88 0.42 -0.22", "quadrupole_coupling_eQVzz/h_MHz": {"HSE06": -1.17, "DD-PBE0": -1.11, "r²SCAN": -1.0, "PBEsol": -1.06}, "η_in_HSE06": 0.77}, {"nucleus": "⁴⁷Ti", "count": 1, "place_Å": "3.93 -0.88 0.08", "from_the_nearest_atom_with_the_most_spin_Å": 2.07, "neighbours": "6 O at 1.84 to 2.07 Å", "spin_on_each_atom": {"HSE06": -0.024, "DD-PBE0": -0.024, "r²SCAN": -0.025, "PBEsol": -0.023}, "spin_in_its_sphere_in_HSE06": {"s": -0.001, "p": -0.003, "d": -0.023}, "isotropic_a_MHz": {"HSE06": 3.32, "DD-PBE0": 3.05, "r²SCAN": 5.0, "PBEsol": 2.73}, "core's_part_of_a_in_HSE06_MHz": -1.2, "axial_b_MHz": {"HSE06": -0.21, "DD-PBE0": -0.21, "r²SCAN": -0.25, "PBEsol": -0.15}, "principal_values_in_HSE06_MHz": [3.61, 3.46, 2.9], "axis_of_b_in_HSE06": "-0.10 -0.02 1.00", "quadrupole_coupling_eQVzz/h_MHz": {"HSE06": 19.0, "DD-PBE0": 18.3, "r²SCAN": 17.9, "PBEsol": 16.0}, "η_in_HSE06": 0.13}, {"nucleus": "⁴⁷Ti", "count": 1, "place_Å": "1.88 -0.88 2.59", "from_the_nearest_atom_with_the_most_spin_Å": 2.28, "neighbours": "6 O at 1.88 to 2.28 Å", "spin_on_each_atom": {"HSE06": -0.01, "DD-PBE0": -0.011, "r²SCAN": -0.012, "PBEsol": -0.011}, "spin_in_its_sphere_in_HSE06": {"s": -0.001, "p": -0.002, "d": -0.009}, "isotropic_a_MHz": {"HSE06": 1.78, "DD-PBE0": 1.66, "r²SCAN": 2.53, "PBEsol": 1.59}, "core's_part_of_a_in_HSE06_MHz": -0.51, "axial_b_MHz": {"HSE06": -0.04, "DD-PBE0": -0.05, "r²SCAN": -0.08, "PBEsol": -0.06}, "principal_values_in_HSE06_MHz": [1.85, 1.78, 1.7], "quadrupole_coupling_eQVzz/h_MHz": {"HSE06": 28.8, "DD-PBE0": 27.5, "r²SCAN": 27.5, "PBEsol": 22.7}, "η_in_HSE06": 0.04}], "agreement_between_methods": {"about": "Each is against HSE06. The overlap is 1 − Σ|s − s′|/Σ(|s| + |s′|) over all atoms, and is 1 where their spins are the same. The counts and the mean are over the shells above that have a principal value of 5 MHz or more in HSE06, and the mean is of the changes' sizes, in the principal value whose axis lies nearest to that of HSE06's largest.", "DD-PBE0": {"overlap_of_the_atoms'_spins": 0.96, "shells_with_the_same_sign_of_a": "6 of 6", "same_strongest_shell": true, "mean_change_in_the_largest_principal_value_percent": 6}, "r²SCAN": {"overlap_of_the_atoms'_spins": 0.93, "shells_with_the_same_sign_of_a": "6 of 6", "same_strongest_shell": true, "mean_change_in_the_largest_principal_value_percent": 19}, "PBEsol": {"overlap_of_the_atoms'_spins": 0.8, "shells_with_the_same_sign_of_a": "6 of 6", "same_strongest_shell": true, "mean_change_in_the_largest_principal_value_percent": 24}}, "host_crystal": {"space_group": "I4_1/amd", "primitive_cell_Å": ["-3.7775 0.0000 0.0000", "0.0000 -3.7775 0.0000", "1.8888 1.8888 4.7904"], "supercell_matrix": [[2, -1, 2], [1, -2, -2], [4, 1, 1]], "nearest_image_Å": 12.8}, "run_times": ["a rough start in PBEsol or PBEsol+U, an HSE06 relaxation, and the couplings in HSE06 and then in the three other methods, in VASP (162 atoms): 10,372 s on 16 vCPUs (AMD EPYC)."]}